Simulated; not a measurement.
{"material": "amorphous SiO₂/largely crystalline HfO₂ with an oxide layer of La", "family": "dipole layers between amorphous silica and largely crystalline hafnia", "design": {"dopant": "La", "codopant": null, "share": 50}, "added_cations_1e14_per_cm2": {"La": 7.26}, "method": "Learned potentials made this structure. NEP89 quenched the two films, and PET-MAD relaxed them, and then, with every mass set to 25 u, melted the middle of the stack at 5000 K, held it at 3200 K for 4.5 ps, cooled it to 1400 K in 9 ps and then to 100 K, and relaxed it. r²SCAN at 500 eV (PAW, Γ point, dipole correction) then relaxed it for up to 12 steps, towards 0.12 eV/Å. Atoms tagged 0 stayed where the potentials put them, and those tagged 2 moved as one body. The undoped stacks' and crystalline oxides' values were calculated beforehand in the DFT code, with the same PAW files. A threshold shift is the vacuum step of a blank, which is the same stack with a layer of HfO₂, less this stack's.", "check_against_measurements": "This method missed its check: for six elements, differences between mean shifts were 0.32 V off, where 0.25 was allowed and predicting no change gives 0.44. That supports a large change's direction, and not its size. The other quantities are unchecked.", "limits": "There is no silicon channel, gate metal or fixed charge, and the layer was put at the interface by hand. The potentials have no explicit long-range electrostatics. PET-MAD's energies favour large dipoles more than r²SCAN's do, so it probably exaggerates differences between layers. The slab's free faces can set its gap. The melt's height is fixed by an assumed volume for each oxide, which the added thickness mostly repeats.", "note": "This is one small glass. Its step scatters from glass to glass by 0.6 to 1.2 V, depending on the layer, so only the mean of many is a prediction. A state's shares are as the DFT code divides it among the atoms, and another division would give other shares.", "zero_of_the_shifts": "The blank only adds HfO₂ to HfO₂, which should shift nothing, yet its vacuum step lies 0.26 ± 0.05 V from that of the stack with no layer, for an unknown cause. So the zero of these shifts is unsure by about that much, and those from the blank were mostly more negative than the measured ones.", "threshold_shift_of_all_cells_V": {"mean": -0.573, "standard_error": 0.06, "cells": 127, "mean_from_the_stack_with_no_layer": -0.309}, "r2SCAN": {"vacuum_step_hafnia_less_silica_eV": -1.564, "slab_gap_eV": 4.055, "highest_filled_state_shares": {"O": 0.94, "Si": 0.01, "Hf": 0.02, "La": 0.03}, "lowest_empty_state_shares": {"O": 0.39, "Si": 0.0, "Hf": 0.61, "La": 0.0}, "threshold_shift_V": -0.38, "largest_force_left_eV_per_angstrom": 0.245, "dopants": {"La": {"effective_coordination_number": 4.9, "oxygen_bond_angstrom": 2.397, "share_of_its_oxygens_on_Si": 0.44, "share_of_its_oxygens_on_Hf": 0.52}}, "Si_O_Si_bridges": 42, "oxygens_on_one_Si": 12, "O_O_bonds": 0}, "structure_from_the_learned_potentials": {"cell_angstrom": [10.5, 10.5, 30.0], "elements": "O O O O O Si Si O Si Si Si Si O O O O O O Si O O O Si O Si Si O Si Si O O O O O O Si O O O O Si O O O O Si Si Si O O O Si Si Si O O O O O O O Si O O O Si O O Si Si O O Hf Hf O Hf Hf O Hf O O O O O Hf O O O O Hf O O Hf Hf Hf Hf Hf O Hf O O Hf Hf O O O O O O O O Hf O O Hf O Hf O O O O O Hf O O Hf O O O O O Hf O O O O Hf O Hf O O O Hf O La O O O O O La O La La O La O O O O La La O La", "tags": "11100010101011010011110001001100010111001110101101010011110111000111000021212112221112111112212111112221211122222222222121111112212221112112122211111111111111111111", "positions_angstrom": [[8.369, 0.327, 10.698], [1.627, 7.678, 10.236], [8.204, 8.109, 11.82], [3.056, 2.138, 5.501], [9.836, 2.84, 7.794], [6.588, 8.017, 8.751], [9.753, 7.935, 11.451], [6.633, 6.939, 7.547], [3.0, 8.252, 9.615], [5.746, 5.693, 7.059], [4.642, 3.128, 11.43], [9.728, 3.36, 6.24], [10.001, 8.96, 10.216], [3.87, 9.34, 13.377], [7.892, 8.933, 8.596], [3.053, 2.832, 11.264], [4.562, 0.267, 6.668], [6.863, 2.815, 7.734], [6.991, 7.051, 11.658], [0.481, 3.368, 12.298], [7.247, 0.434, 13.042], [6.472, 7.196, 10.122], [1.737, 2.535, 6.335], [1.404, 1.349, 7.411], [3.181, 6.99, 6.914], [0.998, 6.202, 10.181], [0.522, 5.616, 8.743], [4.098, 9.515, 7.535], [8.6, 0.918, 12.256], [4.907, 5.053, 14.52], [2.936, 9.624, 8.687], [5.341, 8.984, 8.424], [10.031, 4.957, 6.365], [8.328, 2.517, 12.06], [1.696, 6.51, 6.513], [1.951, 3.82, 11.98], [3.962, 8.416, 10.898], [3.444, 6.784, 12.988], [3.284, 7.019, 8.549], [5.412, 4.876, 8.42], [4.037, 10.299, 14.703], [0.336, 1.935, 9.877], [7.494, 5.604, 12.122], [1.871, 3.975, 7.103], [4.776, 4.696, 11.889], [6.883, 3.196, 6.139], [10.312, 7.502, 14.346], [3.997, 5.27, 13.226], [3.531, 8.483, 6.412], [0.682, 6.224, 14.874], [0.426, 2.668, 5.379], [4.264, 8.086, 12.464], [5.512, 3.273, 8.534], [0.095, 1.511, 8.366], [10.044, 6.391, 10.905], [8.748, 7.203, 14.735], [1.879, 5.102, 10.922], [0.109, 7.993, 12.824], [6.562, 4.777, 6.01], [5.388, 0.658, 14.659], [9.852, 0.552, 13.195], [8.9, 9.916, 9.471], [9.449, 0.382, 8.269], [4.343, 6.039, 6.334], [8.344, 2.953, 5.532], [6.258, 1.544, 13.636], [5.496, 2.86, 10.076], [5.814, 7.632, 12.627], [0.892, 5.282, 7.205], [4.426, 1.811, 6.292], [4.299, 2.592, 7.715], [5.72, 2.302, 5.444], [7.321, 1.739, 24.191], [0.299, 2.794, 20.489], [2.068, 0.596, 24.61], [0.28, 8.161, 20.547], [3.82, 1.746, 24.19], [3.782, 3.869, 18.822], [9.079, 0.257, 19.141], [2.065, 5.849, 24.618], [0.318, 2.999, 22.612], [9.068, 8.289, 24.56], [5.532, 8.856, 20.734], [2.031, 5.877, 17.332], [3.781, 2.542, 20.473], [5.573, 0.595, 24.614], [5.489, 1.482, 20.648], [3.531, 1.266, 18.847], [1.965, 1.604, 20.744], [7.206, 2.554, 20.544], [7.63, 9.122, 18.749], [0.316, 5.524, 22.804], [3.816, 6.999, 24.188], [1.884, 0.196, 19.039], [9.069, 9.657, 23.082], [5.637, 4.993, 18.896], [8.964, 5.332, 19.271], [5.608, 4.077, 20.84], [0.37, 4.901, 16.373], [9.151, 4.19, 20.988], [9.066, 5.847, 24.621], [0.317, 1.742, 24.191], [5.569, 9.66, 23.085], [7.522, 3.876, 18.945], [5.568, 5.851, 24.618], [2.01, 9.399, 20.925], [4.171, 6.387, 19.421], [2.098, 4.13, 20.944], [7.32, 0.274, 22.793], [5.567, 3.038, 24.565], [9.069, 3.034, 24.574], [2.067, 9.663, 23.082], [2.065, 8.29, 24.554], [0.317, 8.25, 22.601], [7.319, 6.996, 24.19], [0.317, 0.277, 22.796], [9.068, 4.406, 23.099], [7.327, 2.997, 22.612], [5.564, 8.292, 24.56], [1.806, 6.886, 20.279], [3.819, 8.251, 22.602], [5.425, 1.841, 17.02], [2.3, 5.242, 19.197], [9.667, 6.316, 17.644], [7.367, 1.274, 18.903], [7.424, 8.089, 20.434], [0.233, 1.448, 18.887], [7.323, 8.246, 22.604], [3.817, 5.524, 22.805], [3.333, 9.038, 18.756], [3.821, 0.277, 22.798], [5.568, 4.412, 23.096], [2.07, 3.037, 24.566], [9.058, 4.153, 15.894], [9.061, 1.635, 20.743], [9.026, 9.437, 20.94], [0.316, 6.998, 24.188], [1.439, 3.264, 16.08], [3.641, 8.051, 20.439], [9.067, 0.59, 24.612], [9.227, 6.895, 20.522], [7.32, 5.523, 22.804], [2.065, 4.41, 23.094], [3.82, 2.999, 22.608], [9.473, 3.618, 10.634], [7.056, 6.429, 19.324], [9.011, 0.313, 16.99], [1.672, 10.402, 17.079], [5.227, 2.161, 12.554], [6.868, 2.746, 14.54], [2.314, 8.251, 16.629], [4.209, 9.333, 16.008], [8.907, 8.438, 16.811], [7.339, 5.073, 14.365], [0.108, 9.178, 18.848], [7.607, 2.488, 16.816], [2.686, 4.309, 13.374], [0.342, 4.305, 18.936], [2.825, 0.863, 14.762], [5.826, 4.611, 17.001], [5.358, 0.019, 18.299], [3.932, 3.234, 16.086], [0.286, 8.745, 15.338], [0.573, 0.986, 15.199]]}, "structure_after_r2SCAN": {"cell_angstrom": [10.5, 10.5, 30.0], "elements": "O O O O O Si Si O Si Si Si Si O O O O O O Si O O O Si O Si Si O Si Si O O O O O O Si O O O O Si O O O O Si Si Si O O O Si Si Si O O O O O O O Si O O O Si O O Si Si O O Hf Hf O Hf Hf O Hf O O O O O Hf O O O O Hf O O Hf Hf Hf Hf Hf O Hf O O Hf Hf O O O O O O O O Hf O O Hf O Hf O O O O O Hf O O Hf O O O O O Hf O O O O Hf O Hf O O O Hf O La O O O O O La O La La O La O O O O La La O La", "tags": "11100010101011010011110001001100010111001110101101010011110111000111000021212112221112111112212111112221211122222222222121111112212221112112122211111111111111111111", "positions_angstrom": [[8.21, 0.527, 10.574], [1.541, 7.662, 10.207], [7.982, 8.207, 11.788], [3.056, 2.138, 5.501], [9.836, 2.84, 7.794], [6.588, 8.017, 8.751], [9.531, 7.972, 11.461], [6.633, 6.939, 7.547], [2.928, 8.244, 9.598], [5.746, 5.693, 7.059], [4.451, 2.846, 11.334], [9.728, 3.36, 6.24], [9.902, 9.122, 10.371], [3.283, 8.849, 13.453], [7.892, 8.933, 8.596], [2.861, 2.946, 11.04], [4.562, 0.267, 6.668], [6.863, 2.815, 7.734], [6.824, 7.083, 11.645], [0.366, 3.113, 12.379], [6.916, 0.292, 12.827], [6.33, 7.227, 10.106], [1.737, 2.535, 6.335], [1.404, 1.349, 7.411], [3.181, 6.99, 6.914], [0.804, 6.242, 10.194], [0.522, 5.616, 8.743], [4.098, 9.515, 7.535], [8.271, 0.932, 12.207], [4.826, 5.129, 14.483], [2.936, 9.624, 8.687], [5.341, 8.984, 8.424], [10.031, 4.957, 6.365], [8.06, 2.573, 12.198], [1.696, 6.51, 6.513], [1.765, 3.721, 11.991], [3.852, 8.449, 10.893], [3.349, 6.421, 12.567], [3.284, 7.019, 8.549], [5.412, 4.876, 8.42], [3.532, 9.92, 14.689], [0.32, 1.929, 9.88], [7.392, 5.611, 11.89], [1.871, 3.975, 7.103], [4.886, 4.238, 12.083], [6.883, 3.196, 6.139], [9.712, 7.103, 14.28], [3.952, 5.053, 13.18], [3.531, 8.483, 6.412], [0.013, 5.768, 14.76], [0.426, 2.668, 5.379], [4.03, 7.881, 12.401], [5.512, 3.273, 8.534], [0.095, 1.511, 8.366], [9.786, 6.524, 10.704], [8.127, 6.796, 14.448], [1.417, 5.066, 11.088], [-0.214, 7.743, 12.88], [6.562, 4.777, 6.01], [5.024, -0.033, 14.407], [9.496, 0.439, 13.101], [8.828, 9.984, 9.477], [9.449, 0.382, 8.269], [4.343, 6.039, 6.334], [8.344, 2.953, 5.532], [5.677, 1.081, 13.457], [5.428, 2.752, 10.041], [5.619, 7.603, 12.621], [0.892, 5.282, 7.205], [4.426, 1.811, 6.292], [4.299, 2.592, 7.715], [5.72, 2.302, 5.444], [6.361, 1.296, 24.068], [-0.646, 2.396, 20.344], [1.108, 0.152, 24.487], [-0.647, 7.782, 20.421], [2.86, 1.302, 24.067], [2.833, 3.49, 18.774], [8.172, -0.168, 18.997], [1.105, 5.406, 24.495], [-0.643, 2.556, 22.489], [8.108, 7.846, 24.437], [4.599, 8.468, 20.616], [1.079, 5.644, 17.333], [2.848, 2.134, 20.358], [4.612, 0.152, 24.491], [4.58, 1.096, 20.518], [2.632, 0.883, 18.744], [1.013, 1.201, 20.606], [6.317, 2.162, 20.408], [6.729, 8.688, 18.601], [-0.645, 5.081, 22.68], [2.856, 6.556, 24.065], [0.97, -0.174, 18.914], [8.108, 9.213, 22.958], [4.678, 4.604, 18.866], [8.009, 4.951, 19.106], [4.675, 3.658, 20.76], [-0.42, 4.529, 16.314], [8.178, 3.763, 20.84], [8.105, 5.404, 24.498], [-0.643, 1.299, 24.068], [4.609, 9.217, 22.962], [6.58, 3.478, 18.793], [4.608, 5.408, 24.494], [1.069, 9.016, 20.815], [3.233, 6.0, 19.376], [1.117, 3.72, 20.843], [6.36, -0.169, 22.67], [4.607, 2.594, 24.442], [8.109, 2.59, 24.45], [1.107, 9.22, 22.959], [1.104, 7.847, 24.431], [-0.643, 7.807, 22.478], [6.358, 6.553, 24.067], [-0.643, -0.166, 22.672], [8.107, 3.963, 22.976], [6.367, 2.554, 22.489], [4.604, 7.848, 24.437], [0.88, 6.498, 20.235], [2.858, 7.808, 22.479], [4.613, 1.371, 16.776], [1.376, 4.87, 19.142], [8.618, 5.857, 17.403], [6.472, 0.881, 18.786], [6.496, 7.69, 20.298], [-0.697, 1.074, 18.725], [6.362, 7.803, 22.481], [2.857, 5.08, 22.682], [2.412, 8.658, 18.659], [2.861, -0.166, 22.675], [4.608, 3.968, 22.972], [1.11, 2.593, 24.442], [8.443, 3.542, 15.684], [8.153, 1.206, 20.617], [8.091, 9.025, 20.815], [-0.644, 6.555, 24.064], [0.798, 2.979, 16.036], [2.7, 7.669, 20.34], [8.107, 0.147, 24.488], [8.322, 6.499, 20.335], [6.36, 5.08, 22.681], [1.105, 3.966, 22.971], [2.86, 2.556, 22.485], [9.422, 3.518, 10.668], [6.106, 6.019, 19.264], [8.053, -0.1, 16.865], [0.898, 10.068, 16.926], [4.678, 1.551, 12.265], [6.004, 2.363, 14.39], [1.596, 7.886, 16.525], [3.595, 9.036, 16.053], [7.918, 8.065, 16.52], [7.078, 4.47, 13.861], [-0.761, 8.816, 18.724], [6.788, 2.038, 16.679], [2.618, 4.097, 13.366], [-0.583, 3.941, 18.783], [2.428, 0.601, 14.691], [4.768, 4.237, 16.994], [4.474, -0.364, 18.218], [3.258, 2.936, 15.897], [-0.48, 8.272, 15.398], [0.085, 0.832, 15.115]]}, "run_times": ["melt and quench of 2 cells with the learned potential PET-MAD, 64 runs (164 atoms): 2,375 to 5,383 s each on 4 vCPUs (AMD EPYC, Intel Xeon).", "r²SCAN relaxation, 128 runs (164 atoms): 133 to 978 s each on 16 vCPUs (AMD EPYC, Intel Xeon).", "HSE06 single point, 4 runs (164 atoms): 462 to 799 s each on 16 vCPUs (AMD EPYC, Intel Xeon)."]}